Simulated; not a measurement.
{"material": "CuZn(110) on HfC(110) (rock salt structure)", "family": "metal films on conducting carbides and nitrides", "design": {"metal": "CuZn(110)", "substrate": "HfC(110)"}, "interface": "CuZn(110) on HfC(110) (rock salt structure)", "metal_structure": "caesium chloride", "model": "A clean film on a clean face, at 0 K. It is strained to a common cell with at least six of its atoms to a layer, and never to a smaller one or a multiple of that, even where the two lattices match, so it usually meets the face at many different sites. The work of adhesion is the work to part them, or twice the metal's surface energy if that is less. The contact angle follows from it by the Young–Dupré equation.", "method": "r²SCAN+rVV10 with PAW at 450 eV, in the DFT code. The learned potential PET-MAD searched for the face's reconstruction and the film's placing, and DFT relaxed the lowest that it found, with the ceramic's lower half held and the film's outer layers rigid. There is no dipole correction. The ceramic's surface energy is that of the lowest reconstruction that PET-MAD found in short searches of the face's smallest cell and of larger ones, by r²SCAN+rVV10, with its own PAW datasets and a smooth cutoff centred on 390 eV. It was relaxed on the slab's top, and the underside's share was taken off, so that the value is for a slab with it on both faces. A longer search might lower it. Each material's crystal, the ceramic's surface energy, the metal's and an insulator's band edges were calculated once beforehand, and aren't among this design's timed runs. The crystals and edges are from the DFT code, and a surface energy whose method isn't given above is from the DFT code.", "check_against_measurements": {"summary": "The work of adhesion was compared with published wetting, mostly read at second hand (Samsonov 1980, Xiao 1996, Nicholas 1998, Frage 2002, and others). Nearly all is of liquid drops, whose works were divided by 0.78, the median ratio of the liquids' measured tensions to the calculated surface energies. Only six pairs on these crystals were scored, too few for a verdict. Changes between Ag, Cu, Co and Ni on TiN were 0.89 J/m² off, against 1.68 for predicting none. The one change of substrate was 2.7 J/m² off, against a single doubtful angle for Co on ZrN, so the least change is supported only for a change of metal. On TiN and TiC, Ag, Cu, Co and Sn came out 0.5 to 1.2 J/m² too high. Pairs that reacted in the laboratory or were disputed were left out, though some are allowed here, such as Co on TiC. The angle was not scored, and the height is unchecked. Those six are all on the rock salt structure. Two that were found later, Cu on Mo₂C and Ag on Ti₂SnC, were missed by 0.1 and 0.2 J/m². The second was calculated to wet fully, so its value is just twice silver's surface energy. The other structures are unchecked, as are films of Sb, Bi and compounds.", "properties": {"work of adhesion": {"bar": "missed, with an error in a change of 1.30 J/m² where at most 0.45 was allowed, on 4 independent changes where 8 were needed", "least_change_taken_as_resolved": "1.5 J/m²"}}}, "warnings": ["The film is perfectly ordered, and none of its elements is let gather at a face. Its contact angle is only formal."], "caution": "Some of these results are doubtful; see the notes after them.", "work_of_adhesion_J_per_m2": null, "work_to_part_J_per_m2": null, "work_to_part_before_sides_relax_J_per_m2": null, "work_to_part_by_PET_MAD_J_per_m2": null, "given_back_as_sides_relax_J_per_m2": null, "contact_angle_degrees": null, "metal_surface_energy_J_per_m2": 1.61, "ceramic_surface_energy_mean_of_both_faces_J_per_m2": 3.9, "first_layer_above_highest_ceramic_atom_angstrom": 2.04, "first_layer_to_nearest_ceramic_atom": {"Cu–C": {"least_angstrom": 1.96, "mean_angstrom": 2.71, "film_atoms": 4, "film_atoms_near_the_least": 2, "near_means_within_angstrom": 0.35}, "Cu–Hf": {"least_angstrom": 2.68, "mean_angstrom": 2.83, "film_atoms": 4, "film_atoms_near_the_least": 3, "near_means_within_angstrom": 0.35}, "Zn–C": {"least_angstrom": 2.01, "mean_angstrom": 2.77, "film_atoms": 4, "film_atoms_near_the_least": 2, "near_means_within_angstrom": 0.35}, "Zn–Hf": {"least_angstrom": 2.7, "mean_angstrom": 2.92, "film_atoms": 4, "film_atoms_near_the_least": 3, "near_means_within_angstrom": 0.35}}, "in_the_top_angstrom_of_a_cell_of_the_bare_face": "1 C and 1 Hf, for the reconstruction under the film", "area_angstrom2": 45.5, "film_principal_strains": [-0.0244, -0.0244], "angle_as_laid_between_film_shortest_in_plane_bond_and_face_shortest_repeat_degrees": 0.0, "k_mesh": [5, 3, 1], "crystals": ["CuZn is indexed in Pm-3m, with a = 2.906 Å, as DFT relaxed it. It started from the Crystallography Open Database's entry 9008814, which PET-MAD relaxed first."], "structure_relaxed_by_PET_MAD": {"cell_angstrom": [[3.274, 4.63, 0.0], [-6.548, 4.63, 0.0], [0.0, 0.0, 26.082]], "elements": ["C", "C", "C", "Hf", "Hf", "Hf", "C", "C", "C", "Hf", "Hf", "Hf", "C", "C", "C", "Hf", "Hf", "Hf", "C", "C", "C", "Hf", "Hf", "Hf", "C", "C", "C", "Hf", "Hf", "Hf", "Zn", "Zn", "Zn", "Zn", "Cu", "Cu", "Cu", "Cu", "Zn", "Zn", "Zn", "Zn", "Cu", "Cu", "Cu", "Cu", "Zn", "Zn", "Zn", "Zn", "Cu", "Cu", "Cu", "Cu", "Zn", "Zn", "Zn", "Zn", "Cu", "Cu", "Cu", "Cu"], "positions_angstrom": [[-3.274, 6.945, 5.5], [0.0, 2.315, 5.5], [0.0, 6.945, 5.5], [-3.274, 4.631, 5.58], [-0.0, 0.001, 5.58], [-0.0, 4.631, 5.58], [-1.638, 4.631, 7.022], [-4.912, 4.631, 7.022], [1.637, 4.631, 7.022], [-1.637, 6.946, 7.056], [1.637, 2.316, 7.056], [-1.637, 2.316, 7.056], [-3.274, 6.945, 8.716], [-0.0, 2.315, 8.716], [-3.274, 2.315, 8.716], [-3.274, 4.63, 8.716], [0.0, 0.0, 8.716], [0.0, 4.63, 8.716], [-1.651, 4.643, 10.401], [-4.908, 4.623, 10.405], [1.633, 4.625, 10.385], [-1.635, 6.948, 10.405], [1.632, 2.312, 10.358], [-1.636, 2.319, 10.319], [-3.301, 6.962, 12.027], [-0.005, 2.318, 11.89], [0.035, 6.946, 11.98], [-3.276, 4.637, 11.926], [-0.008, -0.026, 11.88], [-0.015, 4.649, 11.895], [-3.511, 9.627, 14.557], [-6.981, 11.644, 14.048], [-1.891, 11.629, 13.346], [-5.074, 13.831, 14.364], [-4.788, 11.43, 13.112], [-1.116, 9.43, 14.445], [-5.848, 9.312, 14.489], [-2.874, 7.047, 14.016], [-5.018, 10.548, 16.447], [-1.959, 8.114, 16.35], [-3.597, 12.738, 16.364], [-0.092, 10.53, 16.386], [-2.513, 10.516, 16.534], [-6.069, 12.782, 16.404], [-4.428, 8.118, 16.337], [-7.454, 10.504, 16.344], [-3.488, 9.346, 18.527], [-6.762, 11.661, 18.527], [-1.85, 11.661, 18.527], [-5.124, 13.976, 18.527], [-4.306, 11.661, 18.527], [-1.032, 9.346, 18.527], [-5.943, 9.346, 18.527], [-2.669, 7.031, 18.527], [-5.124, 10.504, 20.582], [-1.85, 8.189, 20.582], [-3.488, 12.819, 20.582], [-0.213, 10.504, 20.582], [-2.669, 10.504, 20.582], [-5.943, 12.819, 20.582], [-4.306, 8.189, 20.582], [-7.58, 10.504, 20.582]]}, "structure_relaxed_by_DFT": {"cell_angstrom": [[3.274, 4.63, 0.0], [-6.548, 4.63, 0.0], [0.0, 0.0, 26.082]], "elements": ["C", "C", "C", "Hf", "Hf", "Hf", "C", "C", "C", "Hf", "Hf", "Hf", "C", "C", "C", "Hf", "Hf", "Hf", "C", "C", "C", "Hf", "Hf", "Hf", "C", "C", "C", "Hf", "Hf", "Hf", "Zn", "Zn", "Zn", "Zn", "Cu", "Cu", "Cu", "Cu", "Zn", "Zn", "Zn", "Zn", "Cu", "Cu", "Cu", "Cu", "Zn", "Zn", "Zn", "Zn", "Cu", "Cu", "Cu", "Cu", "Zn", "Zn", "Zn", "Zn", "Cu", "Cu", "Cu", "Cu"], "positions_angstrom": [[-3.274, 6.945, 5.5], [0.0, 2.315, 5.5], [0.0, 6.945, 5.5], [-3.274, 4.631, 5.58], [-0.0, 0.001, 5.58], [-0.0, 4.631, 5.58], [-1.638, 4.631, 7.022], [-4.912, 4.631, 7.022], [1.637, 4.631, 7.022], [-1.637, 6.946, 7.056], [1.637, 2.316, 7.056], [-1.637, 2.316, 7.056], [-3.274, 6.945, 8.716], [0.0, 2.315, 8.716], [-3.274, 2.315, 8.716], [-3.274, 4.63, 8.716], [0.0, 0.0, 8.716], [0.0, 4.63, 8.716], [-1.643, 4.642, 10.386], [-4.901, 4.623, 10.395], [1.633, 4.628, 10.375], [-1.628, 6.948, 10.364], [1.632, 2.316, 10.341], [-1.633, 2.317, 10.318], [-3.303, 6.966, 11.996], [0.001, 2.323, 11.875], [0.029, 6.951, 11.964], [-3.268, 4.64, 11.917], [-0.0, -0.026, 11.873], [-0.014, 4.645, 11.892], [-3.523, 9.561, 14.542], [-6.992, 11.669, 14.015], [-1.924, 11.626, 13.366], [-5.088, 13.851, 14.355], [-4.781, 11.419, 13.115], [-1.125, 9.446, 14.428], [-5.877, 9.346, 14.479], [-2.892, 7.0, 13.967], [-5.004, 10.548, 16.41], [-1.995, 8.095, 16.285], [-3.629, 12.746, 16.334], [-0.071, 10.519, 16.35], [-2.501, 10.517, 16.477], [-6.105, 12.766, 16.338], [-4.468, 8.089, 16.288], [-7.44, 10.515, 16.296], [-3.484, 9.338, 18.473], [-6.758, 11.653, 18.473], [-1.847, 11.653, 18.473], [-5.121, 13.968, 18.473], [-4.302, 11.653, 18.473], [-1.028, 9.338, 18.473], [-5.939, 9.338, 18.473], [-2.665, 7.022, 18.473], [-5.121, 10.495, 20.528], [-1.847, 8.18, 20.528], [-3.484, 12.81, 20.528], [-0.21, 10.495, 20.528], [-2.665, 10.495, 20.528], [-5.939, 12.81, 20.528], [-4.302, 8.18, 20.528], [-7.576, 10.495, 20.528]]}, "notes_on_the_results": {"warnings": ["The first layer has been pulled out of shape. For 1 of its 4 Cu, the nearest atom of the film's other layers is 3.42 Å away, against 2.50 Å as it was laid. Parting the film just behind that layer wasn't calculated.", "The film wasn't laid on the reconstruction whose surface energy is given, but on a costlier one. On the lower one its height, its structure and any barrier could differ a good deal.", "In every placing that PET-MAD tried, some atom left its layer, so this interface is not abrupt."], "why_null": "Values of work_of_adhesion_J_per_m2, work_to_part_J_per_m2, work_to_part_before_sides_relax_J_per_m2, work_to_part_by_PET_MAD_J_per_m2, given_back_as_sides_relax_J_per_m2 and contact_angle_degrees that aren't known to be sound are left out."}, "run_times": ["search of a film's placings with PET-MAD (62 atoms): 54 s on 16 vCPUs (AMD EPYC).", "r²SCAN+rVV10 relaxation of a slab, 5 runs (30 to 62 atoms): 31 to 1,440 s each on 16 vCPUs (AMD EPYC, Intel Xeon)."]}